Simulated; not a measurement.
{"subject": "A step of wet etching: the Ge–Ge bond of GeH(SiH₃)₂–GeH₃, attacked in water by HF, with 3 further water molecules", "context": "The cluster is a free molecule that stands for one site of SiGe, with no lattice to hold it. The etchant is met in dilute HF. Clusters and etchants are crossed systematically, so this needn't be a workable etch, and one step's rate isn't a film's etch rate.", "cluster_smiles": "[SiH3][GeH:1]([SiH3])[GeH3:2]", "etchant_smiles": "[FH:3]", "numbered_atoms": "1 is the centre, 2 leaves it, and 3 or an atom like it attacks. Protons on N, O, S and halogens are free to move, so the names are of the starting forms.", "total_charge": 0, "method": {"search": "A learned potential (OrbMol-v2), with a correction for the solvent that we fitted to DFT, searched at random for the complexes, intermediates and saddles, with protons passing directly or by way of the other molecules. It kept only paths on which the named etchant breaks the named bond, though a water may bind the centre too, and which leave the cluster's other bonds whole. So an attack by another of the molecules, on another bond or on a capping group may be faster. Most of that search ran on a quicker network that we taught to copy the potential, which then refined the lowest. All structures are closed shells, so no path by way of radicals, or of the solid's own electrons and holes, was searched.", "structures_and_vibrations": "B3LYP-D4 in PySCF, in a C-PCM continuum of water with SMD's radii (but at least 2 Å for metals), then converged the lowest candidates, followed each saddle downhill to both its ends by relaxations in short steps, and gave the vibrations, by differences of its forces. Its basis is def2-SVP on H to F, and def2-TZVP on heavier atoms without the main groups' f functions, with diffuse functions on N, chalcogens and halogens. Every structure, vibration and energy here is from DFT or beyond. ", "energies": "Final energies are single points by PySCF, in the def2-TZVPD basis with density fitting, in SMD's continuum of water at 25 °C, with SMD18's radii for Br and I and at least 2 Å for each metal. Elements past Kr have def2's scalar-relativistic core potentials, and there is no other relativity, no spin–orbit coupling and no counterpoise correction. The second continuum is C-PCM, with 1.2 times the van der Waals radii (1.32 Å for H, and at least 2.4 Å for metals) and no surface tensions. The values in a vacuum are on the same structures. There most ions with two or more negative charges don't bind their last electrons, which only the basis holds in. CCSD(T) is a composite estimate of its basis limit in a vacuum, with ωB97M-V's solvation energy added: Hartree–Fock in quadruple zeta, MP2's correlation extrapolated from triple and quadruple zeta (both by PySCF), and Psi4's DLPNO-CCSD(T) less its local MP2 in triple zeta, with its normal cut-offs, but for a tight one on pairs and looser ones on triples. The bases are jun-cc-pV(n+d)Z for H, B to F and Al to Cl, cc-pwCVnZ for the d block, and aug-cc-pwCVnZ less its highest diffuse shell for the heavier p block, with core potentials from Cu on. The d block's outer cores and the heavier p block's d shells are correlated, and other cores are frozen. On 14 small reactions of ours, the local approximation was 0.014 eV (0.6% of their mean size) from canonical CCSD(T) on average, and at most 0.04 eV (3%), and bound every complex a little too weakly.", "charges_and_bond_orders": "Charges, Wiberg's bond orders (both in intrinsic atomic orbitals) and frontier levels are ωB97M-V's in SMD. Atoms are numbered by their lines in that point's own structure, and angles are in degrees.", "free_energies": "A free energy adds to each method's energy the zero-point and thermal terms of a rigid rotor and harmonic oscillator, with Grimme's free-rotor entropy for soft modes, at 1 mol/L. Each state is the lowest arrangement that was found for it, with no symmetry number or entropy of conformers, so values are for one bond. Changes of conformer and of hydrogen bonds, the moves of protons away from an intermediate's centre or within the reactants' and products' complexes, and a metal's uptake of water are all taken to be fast.", "barriers_and_rates": "The barrier is the largest rise in free energy along the path, from the separate reactants, their complex, or any intermediate that is reached before that rise's top. B3LYP-D4, with estimated thermal terms, judges which minima off the path are so reached. But where such a minimum seemed deep enough to raise the barrier, and its way in lay within about 30 kJ/mol of that top, ωB97M-V at 25 °C settles it for all methods. Every method's barrier is along the path that is lowest by ωB97M-V, which needn't be its own lowest. Rates are Eyring's, with no tunnelling or recrossing. The continuum is that of pure water at 25 °C at every temperature, which is a rough stand-in for a hot or concentrated bath, and its own entropy is counted in the energy. Bringing molecules together costs a gas's entropy here, so a barrier from the separate reactants probably grows too fast with temperature, by roughly 15 kJ/mol in 100 K, and these rates give no reliable activation energy."}, "known_errors": "These calculations missed their check against measurements, in every method. On 31 measured rates of molecules in water, ωB97M-V's barriers are 13 kJ/mol (17%) off on average, which is over a hundredfold in rate. It orders 49 of 53 clearly different pairs of molecules' rates rightly, but its differences are about as far off as the measured ones are large. Against 19 etch rates of Si, Ge and their compounds, each taken as one site's barrier, it's 27 kJ/mol (30%) off, and orders only 16 of 21 clear pairs rightly, so it doesn't predict selectivities. Its 22 activation energies are 30 kJ/mol (51%) too low on average. No molecule tested an oxidation, fluoride's attack on Si, or any bond of Si or Ge but Si–O, and nothing tested HfO₂, ZrO₂, a low-k film or any III–V compound but AlN. For bonds of Ge, ωB97M-V rightly makes SiGe slower than Si in TMAH, but with a barrier 40 kJ/mol (46%) too high. That of Ge in H₂O₂ is 57 (83%) too high, which wrongly makes it slower than Si there, though it really etches far faster. In our own tests, three new searches in place of the one, with an earlier and less thorough way of following them up, moved 102 barriers by 4 kJ/mol (6%) on average, 13 of them by over 10, and by at most 26. Converging and vibrating the structures again in a triple-zeta basis on every atom moved 21 smaller cases' barriers by 1.2 kJ/mol (1.4%) on average, and by at most 4. The forces leave out the grid's response. Adding it, on a finer grid, moved 34 structures' free energies by 0.3 kJ/mol on average (0.4% of a typical barrier), and by at most 3.", "separate_reactants": {"about": "The zero of every level is the cluster alone at 1 mol/L, and the etchant together with its waters at 1 mol/L, each in the continuum.", "cluster": {"centre": "Ge2", "centre's_charge": -0.08, "centre's_neighbours": [{"atoms": "Ge2–Ge4", "group": "GeH₃, which leaves", "length_ang": 2.44, "bond_order": 0.99, "charge": 0.29}, {"atoms": "Ge2–Si1", "group": "SiH₃", "length_ang": 2.39, "bond_order": 0.99, "charge": 0.45, "angle_from_the_leaving_atom": 110}, {"atoms": "Ge2–Si3", "group": "SiH₃", "length_ang": 2.39, "bond_order": 0.99, "charge": 0.45, "angle_from_the_leaving_atom": 110}, {"atoms": "Ge2–H8", "group": "H", "length_ang": 1.547, "bond_order": 0.96, "charge": -0.06, "angle_from_the_leaving_atom": 109}], "highest_filled_eV": -9.432, "lowest_empty_eV": 1.057}, "etchant_with_its_waters": {"molecules": "HF + 3 H₂O", "highest_filled_eV": -11.694}}, "mechanism": "direct: no adduct of the new group was found to lie on the path", "lowest_path_found": [{"point": "the reactants' complex", "molecules": "Ge₂Si₂H₁₀ + HF + 3 H₂O", "free_energy_at_25_C_kJ_per_mol": {"ωB97M-V": 28.7, "PBE0-D3(BJ)": 27.1, "r²SCAN-D4": 28.6, "LC-ωPBE-D3(BJ)": 26.6, "ωB97M-V in C-PCM": 42.7}, "energy_without_thermal_terms_by_ωB97M-V_kJ_per_mol": -22.8, "centre": "Ge2", "centre's_charge": -0.08, "centre's_neighbours": [{"atoms": "Ge2–Ge4", "group": "GeH₃, which leaves", "length_ang": 2.442, "bond_order": 0.99, "charge": 0.28}, {"atoms": "Ge2–Si1", "group": "SiH₃", "length_ang": 2.39, "bond_order": 1.0, "charge": 0.44, "angle_from_the_leaving_atom": 110}, {"atoms": "Ge2–Si3", "group": "SiH₃", "length_ang": 2.391, "bond_order": 0.99, "charge": 0.45, "angle_from_the_leaving_atom": 110}, {"atoms": "Ge2–H12", "group": "H", "length_ang": 1.544, "bond_order": 0.96, "charge": -0.06, "angle_from_the_leaving_atom": 109}]}, {"point": "saddle 1", "what": "Between the two ends of its descents, Ge2–F5 forms, Ge2–Ge4 breaks, H19 moves from F5 to O8, H21 moves from O6 to Ge4, H23 moves from O7 to O6 and H25 moves from O8 to O7.", "unstable_mode_per_cm": "807i", "that_mode_mostly_changes": ["O6–H21", "Ge4–H21"], "free_energy_at_25_C_kJ_per_mol": {"ωB97M-V": 170.3, "PBE0-D3(BJ)": 174.8, "r²SCAN-D4": 164.6, "LC-ωPBE-D3(BJ)": 181.6, "ωB97M-V in C-PCM": 178.4}, "energy_without_thermal_terms_by_ωB97M-V_kJ_per_mol": 128.6, "centre": "Ge2", "centre's_charge": 0.47, "centre's_neighbours": [{"atoms": "Ge2–Ge4", "group": "GeH₃, which leaves", "length_ang": 3.452, "bond_order": 0.09, "charge": -0.19}, {"atoms": "Ge2–Si1", "group": "SiH₃", "length_ang": 2.402, "bond_order": 0.97, "charge": 0.43, "angle_from_the_leaving_atom": 79}, {"atoms": "Ge2–Si3", "group": "SiH₃", "length_ang": 2.405, "bond_order": 0.97, "charge": 0.44, "angle_from_the_leaving_atom": 80}, {"atoms": "Ge2–F5", "group": "F", "length_ang": 1.872, "bond_order": 0.52, "charge": -0.6, "hydrogen_bonds_accepted": 1, "angle_from_the_leaving_atom": 179}, {"atoms": "Ge2–H12", "group": "H", "length_ang": 1.534, "bond_order": 0.94, "charge": -0.07, "angle_from_the_leaving_atom": 82}], "other_changing_bonds": [{"atoms": "Ge4–H21", "length_ang": 1.949, "bond_order": 0.43}, {"atoms": "O6–H21", "length_ang": 1.173, "bond_order": 0.46}, {"atoms": "O6–H23", "length_ang": 1.027, "bond_order": 0.65}, {"atoms": "O7–H23", "length_ang": 1.553, "bond_order": 0.18}]}, {"point": "the products' complex", "molecules": "GeSi₂H₇F + GeH₄ + 3 H₂O", "free_energy_at_25_C_kJ_per_mol": {"ωB97M-V": 39.0, "PBE0-D3(BJ)": 61.8, "r²SCAN-D4": 54.4, "LC-ωPBE-D3(BJ)": 44.7, "ωB97M-V in C-PCM": 48.8}, "energy_without_thermal_terms_by_ωB97M-V_kJ_per_mol": 0.2, "centre": "Ge2", "centre's_charge": 0.53, "centre's_neighbours": [{"atoms": "Ge2–Ge4", "group": "GeH₄, which leaves", "length_ang": 4.611, "bond_order": 0, "charge": 0.39}, {"atoms": "Ge2–Si1", "group": "SiH₃", "length_ang": 2.396, "bond_order": 0.97, "charge": 0.43}, {"atoms": "Ge2–Si3", "group": "SiH₃", "length_ang": 2.397, "bond_order": 0.97, "charge": 0.42}, {"atoms": "Ge2–F5", "group": "F", "length_ang": 1.858, "bond_order": 0.52, "charge": -0.64, "hydrogen_bonds_accepted": 0}, {"atoms": "Ge2–H12", "group": "H", "length_ang": 1.541, "bond_order": 0.94, "charge": -0.08}]}], "barrier": {"at_25_C_kJ_per_mol": {"ωB97M-V": 170.3, "PBE0-D3(BJ)": 174.8, "r²SCAN-D4": 164.6, "LC-ωPBE-D3(BJ)": 181.6, "ωB97M-V in C-PCM": 178.4}, "range_over_the_methods_kJ_per_mol": 17.0, "that_range_as_percent_of_ωB97M-V's_barrier": 10, "by_ωB97M-V_it_runs": "from the separate reactants to saddle 1", "its_parts_by_ωB97M-V_kJ_per_mol": {"energy_in_a_vacuum": 151.7, "the_continuum": -23.1, "zero_point_energy": -7.6, "thermal_enthalpy": 2.2, "minus_T_times_entropy": 47.1}, "the_same_rise_by_the_structures'_B3LYP-D4_kJ_per_mol": 175.8}, "rates": [{"celsius": 25, "barrier_by_ωB97M-V_kJ_per_mol": 170.3, "log10_of_the_rate_per_second_with_1_mol_per_L_of_etchant": {"ωB97M-V": -17.0, "PBE0-D3(BJ)": -17.8, "r²SCAN-D4": -16.0, "LC-ωPBE-D3(BJ)": -19.0, "ωB97M-V in C-PCM": -18.5}, "log10_of_the_dilute_rate_constant_from_the_separate_reactants_by_ωB97M-V_L_per_mol_s": -17.0}, {"celsius": 80, "barrier_by_ωB97M-V_kJ_per_mol": 179.4, "log10_of_the_rate_per_second_with_1_mol_per_L_of_etchant": {"ωB97M-V": -13.7, "PBE0-D3(BJ)": -14.3, "r²SCAN-D4": -12.8, "LC-ωPBE-D3(BJ)": -15.3, "ωB97M-V in C-PCM": -14.9}}], "net_reaction": {"about": "That bond's reaction with the neutral reagent, between separate molecules in the continuum with no explicit water, each at 1 mol/L but for water, which is pure. Against eight measured equilibria, ωB97M-V's net reactions are 28 kJ/mol (109%) too favourable for the four in which HF replaces a borate's OH, and 6 (47%) off on average for the rest. Against the NBS tables (Wagman et al., J. Phys. Chem. Ref. Data 11, Suppl. 2, 1982), ωB97M-V in SMD hydrates a lone HF 14 kJ/mol (43%) too weakly, and a water 4 kJ/mol (16%) too strongly, which by itself makes the side with HF too high.", "smiles": "F + [SiH3][GeH]([SiH3])[GeH3] >> [F][GeH]([SiH3])[SiH3] + [GeH4]", "free_energy_at_25_C_kJ_per_mol": {"ωB97M-V": -11.8, "PBE0-D3(BJ)": 3.6, "r²SCAN-D4": -9.9, "LC-ωPBE-D3(BJ)": -5.0, "CCSD(T)": 0.7, "ωB97M-V in C-PCM": -10.7}, "energy_without_thermal_terms_by_ωB97M-V_kJ_per_mol": 0.2}, "other_saddles_or_held_points": {"about": "These are the structures' own B3LYP-D4 energies, with no thermal terms, above the reactants' complex. None is on the paths above.", "list": [{"between": ["the products' complex", "an intermediate with the bond broken and a new group on the centre"], "is_a_saddle": true, "energy_kJ_per_mol": 145.5, "changing_bonds_ang": ["O–H 1.03", "O–H 1.18", "O–H 1.24"]}, {"between": ["the reactants' complex", "an intermediate with the bond broken and a new group on the centre"], "is_a_saddle": true, "energy_kJ_per_mol": 148.8, "changing_bonds_ang": ["Ge–Ge 3.45", "Ge–F 1.88", "O–H 1.49", "O–H 1.04"]}]}, "starts_in_the_search": 8574, "series": ["GeH–GeH₃, with SiH₃ or GeH₃ on the centre, in which what changes is the number of GeH₃ groups on the centre", "GeH(SiH₃)₂–GeH₃ with each etchant"], "structures_ang": {"the separate cluster": ["Si 0.939 -1.906 0.818", "Ge -0.486 -0.023 0.448", "Si 0.721 2.012 0.784", "Ge -1.411 -0.095 -1.809", "H 0.193 -3.178 0.631", "H 1.500 -1.887 2.195", "H 2.068 -1.877 -0.148", "H -1.654 -0.079 1.461", "H 1.845 2.096 -0.185", "H -0.163 3.190 0.580", "H 1.283 2.078 2.159", "H -2.207 -1.397 -2.033", "H -0.274 -0.036 -2.849", "H -2.354 1.102 -2.052"], "the reactants' complex": ["Si 1.444 1.483 1.735", "Ge 1.218 -0.306 0.168", "Si 3.372 -1.057 -0.545", "Ge -0.013 -2.163 1.167", "F -1.862 0.699 -2.994", "O -1.543 2.608 -0.971", "O -2.569 0.689 0.723", "O -2.634 -0.938 -1.396", "H 2.286 1.048 2.880", "H 0.114 1.892 2.260", "H 2.085 2.668 1.105", "H 0.439 0.203 -1.064", "H 4.141 0.044 -1.184", "H 4.145 -1.548 0.627", "H 3.249 -2.171 -1.523", "H -1.105 -1.652 2.130", "H 0.945 -3.074 1.964", "H -0.692 -3.013 0.071", "H -2.173 -0.027 -2.343", "H -1.560 2.036 -1.765", "H -0.609 2.842 -0.854", "H -1.928 0.405 1.394", "H -2.132 1.432 0.239", "H -2.613 -0.431 -0.533", "H -2.003 -1.668 -1.289"], "saddle 1": ["Si 0.709 -1.766 -0.516", "Ge -0.932 -0.022 -0.714", "Si -3.238 -0.525 -0.252", "Ge -0.818 -0.393 2.716", "F -0.977 0.167 -2.576", "O 1.308 1.595 1.639", "O 2.594 1.339 -0.577", "O 1.429 1.407 -3.042", "H 1.720 -1.476 0.524", "H 1.379 -1.903 -1.836", "H 0.015 -3.038 -0.195", "H -0.497 1.406 -0.358", "H -3.905 0.632 0.391", "H -3.341 -1.718 0.621", "H -3.892 -0.811 -1.555", "H -0.951 -1.930 2.409", "H -0.378 -0.467 4.227", "H -2.337 -0.023 2.898", "H 0.561 0.952 -3.023", "H 1.989 1.500 2.330", "H 0.474 0.808 1.888", "H 3.210 0.591 -0.587", "H 1.770 1.429 0.736", "H 1.958 0.911 -3.686", "H 2.150 1.336 -1.465"], "the products' complex": ["Si -0.153 -2.465 0.194", "Ge 0.215 -0.973 -1.644", "Si 0.948 1.286 -1.320", "Ge 2.676 -0.335 2.203", "F 1.726 -1.721 -2.426", "O -2.859 2.330 -2.108", "O -2.002 0.120 -0.624", "O -1.575 0.823 1.969", "H -0.167 -1.718 1.474", "H -1.458 -3.153 0.021", "H 0.930 -3.480 0.236", "H -0.775 -1.156 -2.811", "H 0.647 1.743 0.057", "H 0.259 2.177 -2.289", "H 2.413 1.363 -1.552", "H 2.676 -1.644 3.011", "H 2.554 -0.665 0.705", "H 3.987 0.431 2.449", "H 1.483 0.536 2.633", "H -2.542 1.558 -1.585", "H -2.061 2.678 -2.532", "H -2.750 -0.497 -0.645", "H -1.897 0.379 0.327", "H -0.650 0.599 2.164", "H -1.624 1.784 2.093"]}, "run_times": ["search by a learned potential (OrbMol-v2) plus a model of solvation (25 atoms): 682 s on 32 vCPUs (Intel Xeon).", "convergence of saddles, with the descents to their ends, by B3LYP-D4 in C-PCM water, in PySCF, 3 runs (25 atoms): 556 to 1,179 s each on 8 vCPUs (AMD EPYC).", "relaxation of the lowest candidates by B3LYP-D4 in C-PCM water, in PySCF, 2 runs (25 atoms): 368 to 372 s each on 8 vCPUs (AMD EPYC).", "vibrations by B3LYP-D4 in C-PCM water, in PySCF, 4 runs (14 to 25 atoms): 140 to 1,190 s each on 16 vCPUs (AMD EPYC, Intel Xeon).", "def2-TZVPD single points in PySCF, in four functionals in SMD water, and in ωB97M-V also in C-PCM and a vacuum, 10 runs (2 to 25 atoms): 11 to 866 s each on 4 vCPUs (AMD EPYC, Intel Xeon).", "search by a learned potential (OrbMol-v2) plus a model of solvation, 3 runs (11 to 14 atoms): 16 to 238 s each on 16 vCPUs (AMD EPYC).", "relaxation of the lowest candidates by B3LYP-D4 in C-PCM water, in PySCF, 5 runs (2 to 14 atoms): 12 to 117 s each on 4 vCPUs (AMD EPYC).", "vibrations by B3LYP-D4 in C-PCM water, in PySCF, 4 runs (2 to 11 atoms): 7 to 193 s each on 4 vCPUs (AMD EPYC).", "search by a learned potential (OrbMol-v2) plus a model of solvation, 2 runs (2 to 5 atoms): 11 to 15 s each on 4 vCPUs (AMD EPYC)."]}